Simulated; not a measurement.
{"formula": "LiFeF4", "space_group": "C2/c", "property": "refractive index and optical absorption", "method": {"name": "r²SCAN+U by independent particles, moved to HSE06's gap, without excitons, local fields, phonons or spin–orbit coupling", "program": "dft", "known_error": "We have no test on magnets, and in our tests on 54 other crystals with direct gaps over 1.2 eV, it missed the refractive index measured below the gap by 3% on average."}, "notes": ["In a magnet one shift for all transitions is crude, and those within an ion's own shell, which colour many such crystals, are missing.", "The onsets share the error of HSE06's gap. In our tests on 44 magnetic insulators of 3d metals, HSE06 missed the measured gap, mostly an edge of absorption, by 0.7 eV on average, and was usually too wide.", "The remaining notes are on the crystal's structure and ground state.", "In our tests on five chlorides and bromides, the gap in r²SCAN with a U was up to 1.5 eV too narrow. We have tested no fluoride, whose gap may be several eV too narrow.", "r²SCAN+U can choose the wrong magnetic order, or give one to a crystal that really has none."], "structure": {"cell": {"a": 11.72, "b": 5.099, "c": 5.41, "beta": 91.77}, "sites": [["Li", "4e", 0, 0.5042, 0.25], ["Fe", "4c", 0.25, 0.25, 0], ["F", "8f", 0.0946, 0.3662, 0.0086], ["F", "8f", 0.2119, 0.0519, 0.7019]], "relaxed_in": "r²SCAN+U (U = 2.5 eV on Fe)", "starting_structure": "a calculated one from the Alexandria database"}, "values": {"refractive_index_at_long_wavelengths": 1.45, "electronic_permittivity": 2.11, "refractive_index_at_589_nm": 1.47, "refractive_index_at_589_nm_by_polarisation": {"along a": 1.46, "along b": 1.47, "along c": 1.47}, "birefringence_at_long_wavelengths": 0.012, "birefringence_at_589_nm": 0.014, "abbe_number": 38, "onset_of_direct_absorption_at_1_per_μm_eV": 5.34, "onset_above_band_gap_eV": 0.04, "onset_of_direct_absorption_at_10_per_μm_eV": 5.43, "direct_absorption_at_589_nm_per_μm": 0, "efficiency_of_an_ideal_solar_cell_0.5_μm_thick_by_direct_absorption_percent": 0.0}, "ground_state": {"method": "r²SCAN+U", "program": "dft", "energy_above_hull_meV_per_atom": 15, "magnetic_order": "antiferromagnetic"}, "notes_on_the_results": {"notes": ["Every transition is moved up by 1.33 eV, which makes the least direct gap 5.30 eV, as in HSE06. That is also its band gap.", "The transition across r²SCAN+U's least direct gap is weak: its Kane energy 2|p|²/m is 0.05 eV, as a mean over polarisations. That is summed over the 2 transitions within about 0.03 eV of the lowest. The first transition at that point whose mean Kane energy is 1 eV or more lies 1.31 eV higher.", "Some polarisation reaches 1 per μm at 5.32 eV, and at 5.40 eV all of them do, a spread of 0.08 eV. The first polarisation lies at 15° from c and the last at 5° from a, 81° apart.", "Up to 12 eV, the mean ε₂, smoothed by 0.1 eV, has 6 peaks, of which the lowest in energy and the most prominent are 0.51 at 5.8 eV, 3.6 at 6.7 eV, 1.6 at 7.7 eV and 1.0 at 9.2 eV.", "The remaining notes are on the crystal's structure and ground state.", "The crystal lies 15 meV per atom above another structure of this formula, one from our own calculations in space group Pbcn."]}, "run_times": {"this_property": ["HSE06 single point with band energies (24 atoms, 18 k-points, bands at 6 k-points, spin-polarised): 20 s on 16 vCPUs (AMD EPYC).", "r²SCAN+U single point with independent-particle optics (24 atoms, 120 k-points, 60-point k-mesh for the optics, 185 bands, k·p interpolation between the k-points, spin-polarised): 67 s on 16 vCPUs (Intel Xeon).", "r²SCAN+U single point with independent-particle optics (24 atoms, 120 k-points, 1 k-point for the optics, 61 empty bands, spin-polarised): 25 s on 16 vCPUs (Intel Xeon).", "Together these used 30 vCPU-minutes."]}}